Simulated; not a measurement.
{"formula": "Ra3MgTaNbO9", "space_group": "P3m1", "property": "relaxed structure and formation energy", "method": {"name": "r²SCAN", "program": "dft", "known_error": "On oxides and halides in our tests, it missed measured formation enthalpies by 0.07 eV per atom and volumes by 1% on average."}, "notes": ["A learned potential took the relaxation's first steps, and DFT finished it. No distortion of lower symmetry was looked for, except any that an order of spins or orbitals brings, so the crystal may be unstable against one.", "The values with spin–orbit coupling rest on a further run, with no atom moved. All the others leave it out.", "The hull is built from a list of measured and predicted phases of these elements, in the same method. Most of those were relaxed by a learned potential and then loosely by DFT, which in a few left the potential's cell as it was.", "In our tests the cohesive energies of 22 transition metals missed by 0.4 eV per atom on average, and a compound carries its elements' errors in proportion.", "A label such as Ra1 counts that element's sites, in the structure's order.", "Our list of phases has no other structure of this formula, so none was compared.", "Nearly all the compounds of Ra from which the hull is built are copies of like elements' compounds, so a missing competing phase is likelier than usual.", "Radium has no stable isotope, so this crystal is radioactive.", "In a wide-gap oxide of Ti, V, Nb, Ta, Mo or W, the gap in r²SCAN is typically 0 to 15% below the measured edge of absorption, by our tests."], "values": {"formation_energy_eV_per_atom": -3.164, "energy_above_hull_meV_per_atom": 0, "cohesive_energy_eV_per_atom": 6.23, "band_gap_eV": 3.56, "gap_is_direct": false, "least_direct_gap_eV": 3.66, "density_g_per_cm3": 8.67, "volume_Å3_per_atom": 14.31, "magnetic_order": "none", "formation_energy_with_spin_orbit_eV_per_atom": -3.162, "band_gap_with_spin_orbit_eV": 3.49, "least_direct_gap_with_spin_orbit_eV": 3.49, "dimensions_of_bonding": 3, "is_polar": true, "nearest_neighbours_Å": {"Nb–O": 1.93, "Ta–O": 1.94, "Mg–O": 2.16, "Ra–O": 2.92}, "neighbours": {"Ra1, Ra2 and Ra3": "12 O at 2.92 to 2.96 Å [RaO₁₂ cuboctahedron]", "Mg": "6 O (3 at 2.16 and 3 at 2.20 Å) [MgO₆ octahedron]", "Ta": "6 O (3 at 1.94 and 3 at 2.10 Å) [TaO₆ octahedron]", "Nb": "6 O (3 at 1.93 and 3 at 2.14 Å) [NbO₆ octahedron, uneven bonds, angles 87 to 94°]", "O1": "1 Ta at 1.94 Å, 1 Mg at 2.16 Å and 4 Ra (1 at 2.92, 2 at 2.93 and 1 at 2.94 Å)", "O2": "1 Ta at 2.10 Å, 1 Nb at 2.14 Å (Ta–O–Nb 180°) and 4 Ra (2 at 2.93, 1 at 2.94 and 1 at 2.95 Å)", "O3": "1 Nb at 1.93 Å, 1 Mg at 2.20 Å and 4 Ra (1 at 2.92, 2 at 2.94 and 1 at 2.96 Å)"}, "shortest_distances_of_other_pairs_Å": {"Ra–Nb": 3.52, "Ra–Ta": 3.52, "Ra–Mg": 3.57}, "lowest_mixture_of_other_formulas": [{"formula": "Ra3MgNb2O9", "space_group": "P-3m1", "share_of_atoms": 0.5, "formation_energy_eV_per_atom": -3.117, "structure_is_by_analogy": true}, {"formula": "Ra3MgTa2O9", "space_group": "P-3m1", "share_of_atoms": 0.5, "formation_energy_eV_per_atom": -3.21, "structure_is_by_analogy": true}], "energy_above_that_mixture_meV_per_atom": 0}, "structure": {"cell": {"a": 5.866, "c": 7.201}, "sites": [["Ra", "1a", 0, 0, 0], ["Ra", "1b", "1/3", "2/3", 0.3355], ["Ra", "1c", "2/3", "1/3", 0.6672], ["Mg", "1a", 0, 0, 0.5039], ["Ta", "1b", "1/3", "2/3", 0.8249], ["Nb", "1c", "2/3", "1/3", 0.1785], ["O", "3d", 0.1736, 0.8264, 0.6767], ["O", "3d", 0.499, 0.501, 0.9993], ["O", "3d", 0.8262, 0.1738, 0.3228]], "relaxed_in": "r²SCAN", "before_relaxation": {"source": "a guess, made by putting other elements into another crystal's structure, with its cell estimated from like compounds, by learned potentials and a fit to DFT's volumes", "space_group": "P3m1", "cell": {"a": 5.868, "c": 7.193}, "sites": [["Ra", "1a", 0, 0, 0], ["Ra", "1b", "1/3", "2/3", 0.3307], ["Ra", "1c", "2/3", "1/3", 0.6667], ["Mg", "1a", 0, 0, 0.5], ["Ta", "1b", "1/3", "2/3", 0.8235], ["Nb", "1c", "2/3", "1/3", 0.1766], ["O", "3d", 0.1734, 0.8266, 0.6743], ["O", "3d", 0.4981, 0.5019, 0.996], ["O", "3d", 0.8275, 0.1725, 0.3223]]}}, "notes_on_the_results": {"notes": ["Through its 12 O, Ra1 shares faces with 6 Ra, 2 Mg, 3 Ta and 3 Nb, and corners with 12 Ra. Through its 12 O, Ra2 shares faces with 6 Ra, 3 Mg, 2 Ta and 3 Nb, and corners with 12 Ra. Through its 12 O, Ra3 shares faces with 6 Ra, 3 Mg, 3 Ta and 2 Nb, and corners with 12 Ra. Through its 6 O, Mg shares faces with 8 Ra, and corners with 3 Ta and 3 Nb. Through its 6 O, Ta shares faces with 8 Ra, and corners with 3 Mg and 3 Nb. Through its 6 O, Nb shares faces with 8 Ra, and corners with 3 Mg and 3 Ta.", "The formation energy is relative to bcc Ra, hcp Mg, bcc Ta, bcc Nb and O₂ molecules.", "The relaxed crystal is itself among the listed phases, one built by analogy with a form of Ba₃MgTaNbO₉.", "No moments survive from a start with parallel spins.", "The band gap is indirect, from A to Γ. The least direct gap lies at Γ."]}, "run_times": {"relaxation_and_ground_state": ["The learned potential PET-MAD, first guess at the structure, which DFT may not use (15 atoms): 11 s on 4 vCPUs (AMD EPYC).", "r²SCAN single point, 3 runs (15 atoms): from 20 s (36 k-points) to 42 s (4×4×4 k-mesh, spin-polarised) on 4 vCPUs (Intel Xeon), summing to 90 s.", "r²SCAN relaxation (15 atoms, 4×4×4 k-mesh, 8 steps): 2.2 min on 4 vCPUs (Intel Xeon).", "r²SCAN single point with band energies, 2 runs (15 atoms, 4×4×4 k-mesh): 34 s (bands at 6 k-points) and 43 s (bands at 39 k-points) on 4 vCPUs (Intel Xeon).", "r²SCAN+SOC single point with band energies (15 atoms, 36 k-points, bands at 8 k-points): 36 s on 16 vCPUs (Intel Xeon).", "Together these used 30 vCPU-minutes."]}}